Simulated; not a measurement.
{"formula": "La2SnO2", "space_group": "I4/mmm", "property": "Bader charges", "method": {"name": "r²SCAN, with Bader's analysis of the density", "program": "our DFT code", "known_error": "In our tests on over 100 crystals, our DFT code's and VASP's mean charges of an element differed by 0.01 e in the median, and by about 0.3 e at most, in perchlorates, where our DFT code's match a calculation with all the electrons."}, "notes": ["A Bader charge is not an oxidation state: in a salt it's usually smaller, and in an alloy it also counts how the atoms share the space.", "Our own script averages the atoms' charges, and gives any maximum of the density on a bond between two like atoms of a non-metal or metalloid to those atoms.", "Electrons between the atoms, as in an electride, count as an atom's unless the density has a maximum there.", "The values leave out spin–orbit coupling."], "structure": {"cell": {"a": 4.011, "c": 14.88}, "sites": [["La", "4e", 0, 0, 0.3334], ["Sn", "2a", 0, 0, 0], ["O", "4d", 0, 0.5, 0.25]], "relaxed_in": "r²SCAN", "starting_structure": "a calculated one from the Alexandria database"}, "values": {"mean_charges_e": {"La": 1.95, "Sn": -1.19, "O": -1.35}, "mean_basin_volumes_Å3": {"La": 21.6, "Sn": 49.1, "O": 13.7}}, "ground_state": {"method": "r²SCAN", "program": "our DFT code", "energy_above_hull_meV_per_atom": 0, "magnetic_order": "none"}, "run_times": {"this_property": ["Our DFT code, r²SCAN single point with Bader charges (5 atoms, 800 k-points): 9 s on 4 vCPUs (AMD EPYC)."]}}